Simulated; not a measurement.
{"property": "segregation of a dopant, solute or vacancy to a planar fault", "host": "Ru", "host_structure": "hcp", "fault": "I1 stacking fault on (0 0 0 1)", "guest": "Si on a site of Ru", "series": ["Guests on sites of Ru at the I1 stacking fault on (0 0 0 1) in hcp Ru"], "definition": "A segregation energy is that of the cell with the guest at a site, less that with it at the reference, 10.7 Å from the fault's middle. A negative one means that the fault binds the guest.", "method": "r²SCAN, with plane waves and PAW, in a fixed periodic cell of 132 sites, in which the faults lie 23 Å apart and the guest 9.4 Å from its images. The learned potential PET-MAD, which knows no charge, relaxed 15 starts, with the guest or its neighbours pushed off each site. r²SCAN relaxed every atom, from each ideal site, keeping each start's symmetry. The plane waves faded out smoothly about a cutoff of 450 eV, with Gaussian smearing of 0.2 eV, and energies are taken to zero width. It was relaxed on 4×4×1 k-points, and its energy is on 7×7×2. The DFT code's search for lower electronic states ran on each final structure, on the coarser mesh, and included magnetic ones. PBEsol and RPBE repeated the main sites as single points on r²SCAN's structures, at 360 and 360 eV. The structures were scaled by 0.996 for PBEsol and 1.011 for RPBE, which brings the pure host to that functional's own volume. There is no spin–orbit coupling, and no vibration or temperature. Neighbours are listed out to 3.22 Å, or to 1.22 times the nearest one's distance if that is more.", "known_errors": "No segregation energy has been checked directly. The changes that they imply in an intrinsic fault's energy missed their check against four measured alloys of Cu and Ag, with 5 to 10% of solute: all fell, as measured, but the median error was 75% (8 mJ/m²), and the three of Cu fell too far. Wider or longer cells, or denser k-meshes, moved the energies of ten substitutional solutes in nonmagnetic elemental metals by 0.005 eV (5%) on average, and at most by 0.02. Larger cells weren't tried in compounds. A search with three times the starts and no symmetry changed one of 13 cases drawn at random, none of them an interstitial, by over 0.01 eV. That was Ni in TiN, by 0.06, which can leave its site in several directions. A metal's expansion is an estimate, corrected by the finer mesh's stress and a guessed stiffness, and can differ by 0.05 Å from its relaxed structure's.", "segregation_energy_on_the_site_nearest_the_fault's_middle_eV": {"r2SCAN": -0.2, "PBEsol": -0.205, "RPBE": -0.19}, "agreement": "The methods agree on the sign. They span 0.015, or 8% of their mean size.", "lowest_site_near_the_fault": {"height_ang": -2.17, "segregation_energy_eV": {"r2SCAN": -0.204, "PBEsol": -0.204, "RPBE": -0.189}}, "sites": [{"height_ang": 0.0, "segregation_energy_eV": {"r2SCAN": -0.2, "PBEsol": -0.205, "RPBE": -0.19}, "r2SCAN": {"without_the_guest": {"stacking": "cubic", "neighbours_ang": "6 Ru at 2.673, 6 Ru at 2.704", "bader_charge_e": -0.01}, "neighbours_ang": "4 Ru at 2.652, 2 Ru at 2.657, 6 Ru at 2.747", "move_off_the_site_ang": 0.0, "bader_charge_e": 0.29, "segregation_on_the_coarser_mesh_eV": -0.191}}, {"height_ang": -2.17, "segregation_energy_eV": {"r2SCAN": -0.204, "PBEsol": -0.204, "RPBE": -0.189}, "r2SCAN": {"without_the_guest": {"stacking": "hexagonal", "neighbours_ang": "3 Ru at 2.622, 3 Ru at 2.673, 6 Ru at 2.704", "bader_charge_e": 0.0}, "neighbours_ang": "5 Ru at 2.665, 1 Ru at 2.669, 6 Ru at 2.704", "move_off_the_site_ang": 0.05, "bader_charge_e": 0.31, "segregation_on_the_coarser_mesh_eV": -0.215}}, {"height_ang": -4.28, "segregation_energy_eV": {"r2SCAN": 0.065}, "r2SCAN": {"without_the_guest": {"stacking": "hexagonal", "neighbours_ang": "3 Ru at 2.622, 3 Ru at 2.643, 6 Ru at 2.704", "bader_charge_e": 0.01}, "neighbours_ang": "3 Ru at 2.622, 3 Ru at 2.640, 6 Ru at 2.705", "move_off_the_site_ang": 0.01, "bader_charge_e": 0.37, "segregation_on_the_coarser_mesh_eV": 0.054}}, {"height_ang": -8.55, "segregation_energy_eV": {"r2SCAN": -0.019}, "r2SCAN": {"without_the_guest": {"stacking": "hexagonal", "neighbours_ang": "3 Ru at 2.641, 3 Ru at 2.649, 6 Ru at 2.704", "bader_charge_e": 0.0}, "neighbours_ang": "5 Ru at 2.643, 1 Ru at 2.649, 2 Ru at 2.705, 4 Ru at 2.711", "move_off_the_site_ang": 0.01, "bader_charge_e": 0.34, "segregation_on_the_coarser_mesh_eV": -0.053}}, {"height_ang": -10.68, "role": "the reference", "stands_at_eV": 0.0, "r2SCAN": {"without_the_guest": {"stacking": "hexagonal", "neighbours_ang": "6 Ru at 2.640, 6 Ru at 2.704", "bader_charge_e": 0.0}, "neighbours_ang": "1 Ru at 2.627, 2 Ru at 2.634, 2 Ru at 2.645, 1 Ru at 2.652, 4 Ru at 2.705, 2 Ru at 2.710", "move_off_the_site_ang": 0.01, "bader_charge_e": 0.35}}], "change_in_the_fault's_energy_for_each_percent_of_those_sites_mJ_per_m2": {"about": "It's an estimate for dilute guests spread at random, with no segregation. One part sums the energies on the 5 atomic planes of Ru nearest the fault, and is uncertain by about 2.4, from the reference alone. The other is from the fault's own stress, as each per cent changes the lattice by −0.024%, taken as alike along all axes.", "r2SCAN": -12.4, "its_parts": {"from_the_sites": -12.1, "from_the_lattice": -0.3}}, "relaxation_volume_at_the_reference_from_the_cell's_pressure_r2SCAN_ang3": -1.0, "clean_fault_r2SCAN": {"energy_mJ_per_m2": 353, "expansion_along_the_normal_ang": 0.04, "volume_for_each_site_ang3": 13.52}, "perfect_crystal_r2SCAN": {"space_group": "P6_3/mmc (194)", "unstrained_cell_to_which_the_indices_refer": {"a_ang": 2.704, "b_ang": 2.704, "c_ang": 4.263, "alpha": 90.0, "beta": 90.0, "gamma": 120.0}, "bulk_modulus_at_fixed_shape_and_sites_GPa": 338}, "structures_r2SCAN": {"about": "The atoms are those nearest the guest, in Å from it, with z along the fault's normal.", "cell_ang": [[8.113, -4.684, 0.0], [0.0, 9.368, 0.0], [-1.352, 0.781, 23.483]], "at_a_height_of_0.0_ang": ["Si 0.000 0.000 0.000", "Ru 0.005 1.547 -2.154", "Ru 1.338 0.778 2.154", "Ru -1.338 -0.778 -2.154", "Ru -0.005 -1.547 2.154", "Ru -1.344 0.776 2.157", "Ru 1.344 -0.776 -2.157", "Ru 2.746 0.001 0.001", "Ru 1.372 -2.379 0.001", "Ru -2.746 -0.001 -0.001", "Ru -1.372 2.379 -0.001", "Ru 1.375 2.381 0.000", "Ru -1.375 -2.381 0.000", "Ru 2.699 -1.558 2.164", "Ru -2.699 1.558 -2.164", "Ru -0.004 3.125 2.165", "Ru 2.708 1.559 -2.165", "Ru -2.708 -1.559 2.165", "Ru 0.004 -3.125 -2.165", "Ru 0.006 -0.004 -4.266", "Ru -0.006 0.004 4.266", "Ru 1.345 -3.899 2.175", "Ru -1.345 3.899 -2.175", "Ru 2.710 -3.124 -2.173", "Ru 4.061 -0.785 -2.173", "Ru -4.061 0.785 2.173", "Ru -2.710 3.124 2.173", "Ru -4.056 -2.342 0.000", "Ru 0.000 4.684 0.000", "Ru -4.056 2.342 0.000"], "at_the_reference": ["Si 0.000 0.000 0.000", "Ru -1.339 0.773 2.124", "Ru 1.346 0.776 2.127", "Ru 0.001 -1.554 2.127", "Ru 1.333 0.781 -2.147", "Ru -0.009 -1.545 -2.147", "Ru -1.348 0.778 -2.148", "Ru 2.704 -0.012 -0.010", "Ru 1.362 -2.335 -0.010", "Ru 1.338 2.354 -0.010", "Ru -1.369 -2.335 -0.010", "Ru -2.710 -0.013 -0.013", "Ru -1.344 2.353 -0.013", "Ru -2.705 -1.566 2.119", "Ru 0.004 3.125 2.119", "Ru 2.699 -1.558 -2.139", "Ru 2.711 -1.565 2.120", "Ru -2.714 -1.559 -2.140", "Ru -0.006 3.130 -2.140", "Ru 0.002 -0.001 4.237", "Ru -0.011 0.007 -4.250", "Ru -4.052 0.780 2.117", "Ru -2.701 3.119 2.117", "Ru 2.708 3.120 2.118", "Ru -1.348 -3.905 2.118", "Ru 1.355 -3.905 2.118", "Ru 4.048 0.785 -2.139", "Ru 1.344 -3.899 -2.139", "Ru -2.713 3.127 -2.139", "Ru 4.051 2.342 -0.012"]}, "run_times": ["r²SCAN relaxation of the perfect crystal, in the DFT code (2 atoms): 19 s on 8 vCPUs (AMD EPYC).", "r²SCAN relaxation of a fault, with single points of it and of the perfect crystal, in the DFT code (11 atoms): 214 s on 16 vCPUs (AMD EPYC).", "a search of a guest's sites and forms on the learned potential PET-MAD (132 atoms): 55 s on 16 vCPUs (AMD EPYC).", "r²SCAN runs of the wide cell without a guest, in the DFT code, 2 runs (132 atoms): 173 to 324 s each on 16 vCPUs (AMD EPYC).", "r²SCAN relaxation and single point of a guest at one site, in the DFT code, 5 runs (132 atoms): 1,562 to 2,484 s each on 16 vCPUs (AMD EPYC).", "PBEsol search for the perfect crystal's volume, in the DFT code (2 atoms): 7 s on 8 vCPUs (AMD EPYC).", "PBEsol single points on r²SCAN's structures, in the DFT code, 3 runs (132 atoms): 416 to 660 s each on 16 vCPUs (AMD EPYC).", "RPBE search for the perfect crystal's volume, in the DFT code (2 atoms): 9 s on 8 vCPUs (AMD EPYC).", "RPBE single points on r²SCAN's structures, in the DFT code, 3 runs (132 atoms): 439 to 673 s each on 16 vCPUs (AMD EPYC)."]}